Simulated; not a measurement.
{"material": "BaTiO₃/SrSnO₃ on BaTiO₃(001)", "family": "junctions of perovskite oxides", "design": {"substrate": "BaTiO3", "face": "001", "first": "BaTiO3", "second": "SrSnO3"}, "junction": "BaTiO₃/SrSnO₃ on BaTiO₃(001)", "structure": "perovskite", "substrate": "BaTiO₃", "face": "(001)", "method": {"program": "dft", "version": "0.2.0 for most permittivities and relaxations of superlattices", "settings": "PAW at 520 eV. Each layer is relaxed in r²SCAN as a strained bulk crystal. Its band edges are those of a dielectric-dependent hybrid, which is PBE0 with its share of exact exchange set once to the inverse of the layer's electronic permittivity in r²SCAN. r²SCAN adds the shifts from a finer k-mesh and from spin–orbit coupling. The potentials at the atoms of an r²SCAN superlattice line up the two layers, whose middles are held while the interfaces relax, and the barriers are the mean of its two interfaces'."}, "check_against_measurements": {"summary": "The barrier for holes was compared with five measured junctions (Schafranek et al., 2011; Treske et al., 2015; Baniecki et al., 2017; Kim et al., 2019; Hoffmann et al., 2026), which are too few for a verdict. Two of the five are photoemission values that their authors think 0.3 and 0.4 eV too small, and two more junctions were left out since laboratories disagree. Its mean error was 0.58 eV in a value, more than the measured values' mean size of 0.34 eV, and 0.43 eV in a change between two junctions, which beats predicting no change (0.73 eV) only through one of the five. Two barriers calculated as 1.1 eV were measured as 0.16 and 0.30 eV, and one calculated as −0.54 eV as 0.15 eV. HSE06, which hadn't been chosen beforehand, did better on the same five, with 0.37 eV in a value and 0.16 eV in a change. The barrier for electrons did worse than predicting no change, with a mean error of 1.2 eV on six junctions, whose values were derived from valence offsets and gaps, or from tunnelling fits that their authors call underestimates (Kim et al., 2017 and 2019; Cho et al., 2021). Alloys and the gaps are unchecked.", "properties": {"barrier for holes": {"bar": "missed, with too few cases, an error in a change of 0.43 eV, against a bar of 0.35 and 0.73 for predicting no change, and an error in a value of 0.58 eV, against a bar of 0.17", "least_change_taken_as_resolved": "0.75 eV"}}, "failed": {"barrier for electrons": "an error in a change of 0.83 eV, against a bar of 0.13 and 0.27 for predicting no change"}}, "warnings": "An alloy is one small ordered cell, the interfaces are undoped, and the atoms don't vibrate. Whether a layer could be grown, or would relax its strain, separate or take another structure, is untested. Each bulk layer keeps a centre of inversion, so a ferroelectric is calculated unpolarised. The superlattice's free planes can polarise. In five junctions with a titanate, barring their moves in the plane changed the r²SCAN line-up by up to 0.05 eV. Relaxed in the DFT code's r²SCAN, eleven alloys' lattice constants lay from 0.1% below to 0.8% above the interpolated ones, so an alloy's strains can be out by that much. Two B cations in equal amounts are in rock-salt order, whose gap may be far from a random alloy's. The layers share an AO plane at one interface and a BO₂ plane at the other, and the barriers are the mean of the two. Those planes leave no charge even where the cations' valences differ, so any electron gas is left out.", "definitions": "The barrier for electrons is the second layer's conduction edge less the first's, and that for holes is the first's valence edge less the second's. Of the four methods, the last is the result, and the only one that the check against measurements speaks of. The substrate only sets the lattice in the plane. Strain is positive under tension, against a lattice that in an alloy is interpolated linearly between calculated ones.", "barriers_from_the_first_layer_into_the_second_eV": {"r²SCAN": {"electrons": 0.298, "holes": 0.343}, "HSE06": {"electrons": 0.069, "holes": 0.45}, "dielectric-dependent hybrid": {"electrons": 0.324, "holes": 0.971}, "that hybrid with spin–orbit coupling": {"electrons": 0.338, "holes": 0.978}}, "calculated_alignment": "straddling (type I)", "layers": [{"material": "BaTiO₃", "is_an_ordered_model_of_an_alloy": false, "strains_along_the_cell_vectors_in_the_plane_percent": [0.0, 0.0], "principal_strains_in_the_plane_percent": [0.0, 0.0], "strain_along_the_growth_percent": -0.01, "mean_bonds_A": {"Ti–O": 1.997}, "mean_B_O_B_angles_degrees": {"in the plane": 180.0, "across the plane": 180.0}, "electronic_permittivity_r2scan": 6.04, "share_of_exact_exchange": 0.165, "orbitals_of_the_edges_r2scan": {"valence": {"O 2p": 1.0}, "conduction": {"Ti 3d": 1.0}}, "gap_eV": {"r²SCAN": 2.173, "HSE06": 3.222, "dielectric-dependent hybrid": 3.203, "that hybrid with spin–orbit coupling": 3.187}, "structure_before_relaxing_A": {"symbols": ["O", "O", "O", "O", "O", "O", "O", "O", "O", "O", "O", "O", "Ti", "Ti", "Ti", "Ti", "Ba", "Ba", "Ba", "Ba"], "cell": [[5.649, 0.0, 0.0], [0.0, 5.649, 0.0], [0.0, 0.0, 7.988]], "positions": [[1.271025, 1.553475, -0.199722], [4.095525, 1.271025, 0.199722], [1.553475, 4.377975, -0.199722], [4.377975, 4.095525, 0.199722], [0.282418, 0.0, 1.997], [2.542082, 2.8245, 1.997], [1.271025, 1.553475, 4.193722], [4.095525, 1.271025, 3.794278], [1.553475, 4.377975, 4.193722], [4.377975, 4.095525, 3.794278], [-0.282418, 0.0, 5.991], [3.106918, 2.8245, 5.991], [0.0, 0.0, 0.0], [2.8245, 2.8245, 0.0], [0.0, 0.0, 3.994], [2.8245, 2.8245, 3.994], [2.8245, 0.0, 1.997], [0.0, 2.8245, 1.997], [2.8245, 0.0, 5.991], [0.0, 2.8245, 5.991]]}, "structure_after_relaxing_A": {"symbols": ["O", "O", "O", "O", "O", "O", "O", "O", "O", "O", "O", "O", "Ti", "Ti", "Ti", "Ti", "Ba", "Ba", "Ba", "Ba"], "cell": [[5.649, 0.0, 0.0], [0.0, 5.649, 0.0], [0.0, 0.0, 7.987592]], "positions": [[1.412402, 1.412211, 7.987475], [4.236902, 1.412289, 0.000116], [1.412098, 4.236711, 7.987475], [4.236598, 4.236789, 0.000116], [0.000198, -4.3e-05, 1.996898], [2.824302, 2.824457, 1.996898], [1.412402, 1.412211, 3.993912], [4.236902, 1.412289, 3.99368], [1.412098, 4.236711, 3.993912], [4.236598, 4.236789, 3.99368], [5.648802, 4.3e-05, 5.990694], [2.824698, 2.824543, 5.990694], [0.0, 0.0, -0.0], [2.8245, 2.8245, -0.0], [-0.0, 0.0, 3.993796], [2.8245, 2.8245, 3.993796], [2.824537, -9e-06, 1.996898], [-3.7e-05, 2.824491, 1.996898], [2.824463, 9e-06, 5.990694], [3.7e-05, 2.824509, 5.990694]]}}, {"material": "SrSnO₃", "is_an_ordered_model_of_an_alloy": false, "strains_along_the_cell_vectors_in_the_plane_percent": [-1.29, -1.29], "principal_strains_in_the_plane_percent": [-1.29, -1.29], "strain_along_the_growth_percent": 1.04, "mean_bonds_A": {"Sn–O": 2.051}, "mean_B_O_B_angles_degrees": {"in the plane": 156.8, "across the plane": 160.4}, "electronic_permittivity_r2scan": 3.94, "share_of_exact_exchange": 0.253, "orbitals_of_the_edges_r2scan": {"valence": {"O 2p": 0.992, "Sr 4p": 0.005}, "conduction": {"O 2s": 0.244, "O 2p": 0.196, "Sn 5s": 0.459, "Sr 4s": 0.008, "Sr 5s": 0.093}}, "gap_eV": {"r²SCAN": 2.814, "HSE06": 3.741, "dielectric-dependent hybrid": 4.498, "that hybrid with spin–orbit coupling": 4.503}, "structure_before_relaxing_A": {"symbols": ["O", "O", "O", "O", "O", "O", "O", "O", "O", "O", "O", "O", "Sn", "Sn", "Sn", "Sn", "Sr", "Sr", "Sr", "Sr"], "cell": [[5.649, 0.0, 0.0], [0.0, 5.649, 0.0], [0.0, 0.0, 8.157452]], "positions": [[1.271025, 1.553475, -0.203925], [4.095525, 1.271025, 0.203925], [1.553475, 4.377975, -0.203925], [4.377975, 4.095525, 0.203925], [0.282466, 0.0, 2.039363], [2.542034, 2.8245, 2.039363], [1.271025, 1.553475, 4.282651], [4.095525, 1.271025, 3.874801], [1.553475, 4.377975, 4.282651], [4.377975, 4.095525, 3.874801], [-0.282466, 0.0, 6.118089], [3.106966, 2.8245, 6.118089], [0.0, 0.0, 0.0], [2.8245, 2.8245, 0.0], [0.0, 0.0, 4.078726], [2.8245, 2.8245, 4.078726], [2.8245, 0.0, 2.039363], [0.0, 2.8245, 2.039363], [2.8245, 0.0, 6.118089], [0.0, 2.8245, 6.118089]]}, "structure_after_relaxing_A": {"symbols": ["O", "O", "O", "O", "O", "O", "O", "O", "O", "O", "O", "O", "Sn", "Sn", "Sn", "Sn", "Sr", "Sr", "Sr", "Sr"], "cell": [[5.649, 0.0, 0.0], [0.0, 5.649, 0.0], [0.0, 0.0, 8.178366]], "positions": [[1.191267, 1.631858, 7.910606], [4.015767, 1.192642, 0.26776], [1.633233, 4.456358, 7.910606], [4.457733, 4.017142, 0.26776], [0.34697, 0.063915, 2.044591], [2.47753, 2.888415, 2.044591], [1.191267, 1.631858, 4.356943], [4.015767, 1.192642, 3.821423], [1.633233, 4.456358, 4.356943], [4.457733, 4.017142, 3.821423], [5.30203, -0.063915, 6.133774], [3.17147, 2.760585, 6.133774], [0.0, -0.0, -0.0], [2.8245, 2.8245, -0.0], [0.0, -0.0, 4.089183], [2.8245, 2.8245, 4.089183], [2.853223, -0.152339, 2.044591], [-0.028723, 2.672161, 2.044591], [2.795777, 0.152339, 6.133774], [0.028723, 2.976839, 6.133774]]}}], "superlattice": {"thicknesses_A": {"BaTiO₃": 22.0, "SrSnO₃": 26.6}, "atoms_held": [1, 3, 6, 8, 11, 14, 17, 20, 23, 26, 29, 31, 34, 36, 39, 42, 45, 48, 51, 53, 56, 59, 63, 66, 70, 73, 76, 79, 82, 85, 89, 92, 95, 98, 102, 105, 108, 111, 115, 118], "structure_before_relaxing_A": {"symbols": ["O", "O", "O", "O", "O", "O", "O", "O", "O", "O", "O", "O", "O", "O", "O", "O", "O", "O", "O", "O", "O", "O", "O", "O", "O", "O", "O", "O", "O", "O", "O", "O", "O", "Ti", "Ti", "Ti", "Ti", "Ti", "Ti", "Ti", "Ti", "Ti", "Ti", "Ti", "Ba", "Ba", "Ba", "Ba", "Ba", "Ba", "Ba", "Ba", "Ba", "Ba", "Ba", "O", "O", "O", "O", "O", "O", "O", "O", "O", "O", "O", "O", "O", "O", "O", "O", "O", "O", "O", "O", "O", "O", "O", "O", "O", "O", "O", "O", "O", "O", "O", "O", "O", "O", "O", "O", "O", "O", "O", "Sn", "Sn", "Sn", "Sn", "Sn", "Sn", "Sn", "Sn", "Sn", "Sn", "Sn", "Sn", "Sn", "Sr", "Sr", "Sr", "Sr", "Sr", "Sr", "Sr", "Sr", "Sr", "Sr", "Sr", "Sr", "Sr"], "cell": [[5.649, 0.0, 0.0], [0.0, 5.649, 0.0], [0.0, 0.0, 48.545568]], "positions": [[1.412402, 1.412211, 48.545451], [1.412402, 1.412211, 7.987475], [1.412402, 1.412211, 15.975067], [4.236902, 1.412289, 7.987708], [4.236902, 1.412289, 15.9753], [1.412098, 4.236711, 48.545451], [1.412098, 4.236711, 7.987475], [1.412098, 4.236711, 15.975067], [4.236598, 4.236789, 7.987708], [4.236598, 4.236789, 15.9753], [0.000198, 5.648957, 1.996898], [0.000198, 5.648957, 9.98449], [0.000198, 5.648957, 17.972082], [2.824302, 2.824457, 1.996898], [2.824302, 2.824457, 9.98449], [2.824302, 2.824457, 17.972082], [1.412402, 1.412211, 3.993912], [1.412402, 1.412211, 11.981504], [1.412402, 1.412211, 19.969096], [4.236902, 1.412289, 3.99368], [4.236902, 1.412289, 11.981272], [4.236902, 1.412289, 19.968864], [1.412098, 4.236711, 3.993912], [1.412098, 4.236711, 11.981504], [1.412098, 4.236711, 19.969096], [4.236598, 4.236789, 3.99368], [4.236598, 4.236789, 11.981272], [4.236598, 4.236789, 19.968864], [5.648802, 4.3e-05, 5.990694], [5.648802, 4.3e-05, 13.978286], [2.824698, 2.824543, 5.990694], [2.824698, 2.824543, 13.978286], [2.824698, 2.824543, 21.965878], [-0.0, -0.0, 0.0], [-0.0, -0.0, 7.987592], [-0.0, -0.0, 15.975184], [2.8245, 2.8245, 7.987592], [2.8245, 2.8245, 15.975184], [-0.0, -0.0, 3.993796], [-0.0, -0.0, 11.981388], [-0.0, -0.0, 19.96898], [2.8245, 2.8245, 3.993796], [2.8245, 2.8245, 11.981388], [2.8245, 2.8245, 19.96898], [2.824537, 5.648991, 1.996898], [2.824537, 5.648991, 9.98449], [2.824537, 5.648991, 17.972082], [5.648963, 2.824491, 1.996898], [5.648963, 2.824491, 9.98449], [5.648963, 2.824491, 17.972082], [2.824463, 9e-06, 5.990694], [2.824463, 9e-06, 13.978286], [3.7e-05, 2.824509, 5.990694], [3.7e-05, 2.824509, 13.978286], [3.7e-05, 2.824509, 21.965878], [1.191267, 1.631858, 23.74271], [1.191267, 1.631858, 31.921076], [1.191267, 1.631858, 40.099442], [4.015767, 1.192642, 24.27823], [4.015767, 1.192642, 32.456596], [4.015767, 1.192642, 40.634962], [4.015767, 1.192642, 0.26776], [1.633233, 4.456358, 23.74271], [1.633233, 4.456358, 31.921076], [1.633233, 4.456358, 40.099442], [4.457733, 4.017142, 24.27823], [4.457733, 4.017142, 32.456596], [4.457733, 4.017142, 40.634962], [4.457733, 4.017142, 0.26776], [0.34697, 0.063915, 26.055061], [0.34697, 0.063915, 34.233427], [0.34697, 0.063915, 42.411793], [2.47753, 2.888415, 26.055061], [2.47753, 2.888415, 34.233427], [2.47753, 2.888415, 42.411793], [1.191267, 1.631858, 28.367413], [1.191267, 1.631858, 36.545779], [1.191267, 1.631858, 44.724145], [4.015767, 1.192642, 27.831893], [4.015767, 1.192642, 36.010259], [4.015767, 1.192642, 44.188625], [1.633233, 4.456358, 28.367413], [1.633233, 4.456358, 36.545779], [1.633233, 4.456358, 44.724145], [4.457733, 4.017142, 27.831893], [4.457733, 4.017142, 36.010259], [4.457733, 4.017142, 44.188625], [5.30203, 5.585085, 21.965878], [5.30203, 5.585085, 30.144244], [5.30203, 5.585085, 38.32261], [5.30203, 5.585085, 46.500976], [3.17147, 2.760585, 30.144244], [3.17147, 2.760585, 38.32261], [3.17147, 2.760585, 46.500976], [-0.0, -0.0, 24.01047], [-0.0, -0.0, 32.188836], [-0.0, -0.0, 40.367202], [2.8245, 2.8245, 24.01047], [2.8245, 2.8245, 32.188836], [2.8245, 2.8245, 40.367202], [2.8245, 2.8245, 0.0], [-0.0, -0.0, 28.099653], [-0.0, -0.0, 36.278019], [-0.0, -0.0, 44.456385], [2.8245, 2.8245, 28.099653], [2.8245, 2.8245, 36.278019], [2.8245, 2.8245, 44.456385], [2.853223, 5.496661, 26.055061], [2.853223, 5.496661, 34.233427], [2.853223, 5.496661, 42.411793], [5.620277, 2.672161, 26.055061], [5.620277, 2.672161, 34.233427], [5.620277, 2.672161, 42.411793], [2.795777, 0.152339, 21.965878], [2.795777, 0.152339, 30.144244], [2.795777, 0.152339, 38.32261], [2.795777, 0.152339, 46.500976], [0.028723, 2.976839, 30.144244], [0.028723, 2.976839, 38.32261], [0.028723, 2.976839, 46.500976]]}, "structure_after_relaxing_A": {"symbols": ["O", "O", "O", "O", "O", "O", "O", "O", "O", "O", "O", "O", "O", "O", "O", "O", "O", "O", "O", "O", "O", "O", "O", "O", "O", "O", "O", "O", "O", "O", "O", "O", "O", "Ti", "Ti", "Ti", "Ti", "Ti", "Ti", "Ti", "Ti", "Ti", "Ti", "Ti", "Ba", "Ba", "Ba", "Ba", "Ba", "Ba", "Ba", "Ba", "Ba", "Ba", "Ba", "O", "O", "O", "O", "O", "O", "O", "O", "O", "O", "O", "O", "O", "O", "O", "O", "O", "O", "O", "O", "O", "O", "O", "O", "O", "O", "O", "O", "O", "O", "O", "O", "O", "O", "O", "O", "O", "O", "O", "Sn", "Sn", "Sn", "Sn", "Sn", "Sn", "Sn", "Sn", "Sn", "Sn", "Sn", "Sn", "Sn", "Sr", "Sr", "Sr", "Sr", "Sr", "Sr", "Sr", "Sr", "Sr", "Sr", "Sr", "Sr", "Sr"], "cell": [[5.649, 0.0, 0.0], [0.0, 5.649, 0.0], [0.0, 0.0, 48.545568]], "positions": [[1.392534, 1.371659, 48.369734], [1.412402, 1.412211, 7.987475], [1.465747, 1.432567, 15.975088], [4.236902, 1.412289, 7.987708], [4.294097, 1.394257, 15.985267], [1.371862, 4.268387, 48.367887], [1.412098, 4.236711, 7.987475], [1.467069, 4.220464, 15.972399], [4.236598, 4.236789, 7.987708], [4.294508, 4.255839, 15.983518], [0.04582, 5.63899, 2.002894], [0.000198, 5.648957, 9.98449], [0.019237, 5.645721, 17.978677], [2.777949, 2.808955, 2.021347], [2.824302, 2.824457, 9.98449], [2.808778, 2.829179, 17.970591], [1.394377, 1.366772, 4.008093], [1.412402, 1.412211, 11.981504], [1.381266, 1.373552, 20.013526], [4.257795, 1.362702, 3.978918], [4.236902, 1.412289, 11.981272], [4.193665, 1.434067, 19.934429], [1.432612, 4.189494, 4.009949], [1.412098, 4.236711, 11.981504], [1.370026, 4.265442, 20.022098], [4.213978, 4.185058, 3.981246], [4.236598, 4.236789, 11.981272], [4.162616, 4.241618, 19.956109], [5.644201, -0.01125, 6.008362], [5.648802, 4.3e-05, 13.978286], [2.829615, 2.813269, 5.990819], [2.824698, 2.824543, 13.978286], [2.896522, 2.775969, 21.926995], [-0.029018, 0.017868, -0.097926], [0.0, 0.0, 7.987592], [-0.095178, 0.001385, 15.976701], [2.8245, 2.8245, 7.987592], [2.724943, 2.827017, 15.979324], [0.006337, 0.108015, 3.96318], [0.0, 0.0, 11.981388], [0.091696, 0.011675, 19.976619], [2.818076, 2.931296, 4.016644], [2.8245, 2.8245, 11.981388], [2.932947, 2.835192, 19.975323], [2.823125, 5.672233, 1.999596], [2.824537, 5.648991, 9.98449], [2.82405, 5.653458, 17.969396], [5.646228, 2.855633, 2.000375], [5.648963, 2.824491, 9.98449], [5.651777, 2.828809, 17.972163], [2.826577, 0.020016, 6.003797], [2.824463, 9e-06, 13.978286], [-0.00201, 2.842584, 6.003662], [3.7e-05, 2.824509, 13.978286], [0.025621, 2.847111, 21.927712], [1.192627, 1.626602, 23.946113], [1.191267, 1.631858, 31.921076], [1.187989, 1.633196, 40.107795], [4.016221, 1.171831, 24.153611], [4.015767, 1.192642, 32.456596], [4.010754, 1.185515, 40.629005], [4.297159, 1.400898, 0.005048], [1.689094, 4.492854, 23.801709], [1.633233, 4.456358, 31.921076], [1.636453, 4.457387, 40.106608], [4.467478, 4.002331, 24.210714], [4.457733, 4.017142, 32.456596], [4.462289, 4.009704, 40.628458], [4.258715, 4.295832, 0.002391], [0.286379, 0.013642, 26.066752], [0.34697, 0.063915, 34.233427], [0.320601, 0.051327, 42.40763], [2.542332, 2.901771, 26.065849], [2.47753, 2.888415, 34.233427], [2.504227, 2.878576, 42.405503], [1.182974, 1.640875, 28.336484], [1.191267, 1.631858, 36.545779], [1.143131, 1.665156, 44.667105], [4.004699, 1.180024, 27.843712], [4.015767, 1.192642, 36.010259], [3.985437, 1.145903, 44.254234], [1.641956, 4.46376, 28.360771], [1.633233, 4.456358, 36.545779], [1.675177, 4.487618, 44.674041], [4.477918, 3.996649, 27.883174], [4.457733, 4.017142, 36.010259], [4.487443, 3.976479, 44.259311], [5.490598, 5.653624, 21.926473], [5.309316, 5.594783, 30.150311], [5.30203, 5.585085, 38.32261], [5.449232, 5.625594, 46.520027], [3.163984, 2.75255, 30.150436], [3.17147, 2.760585, 38.32261], [3.066283, 2.781804, 46.475052], [0.023382, -0.020104, 24.015653], [0.0, 0.0, 32.188836], [-0.003166, -0.002418, 40.363456], [2.819159, 2.814586, 24.018595], [2.8245, 2.8245, 32.188836], [2.827845, 2.822248, 40.361104], [2.826494, 2.837118, -0.044982], [-0.005525, -0.003295, 28.108604], [0.0, 0.0, 36.278019], [0.012393, -0.015058, 44.45313], [2.832305, 2.827944, 28.108643], [2.8245, 2.8245, 36.278019], [2.810895, 2.807379, 44.443641], [2.837887, 5.526739, 26.028168], [2.853223, 5.496661, 34.233427], [2.847655, 5.495842, 42.415549], [5.637084, 2.685699, 26.072898], [5.620277, 2.672161, 34.233427], [5.624667, 2.671681, 42.417137], [2.866424, 0.039935, 21.871158], [2.798326, 0.150532, 30.143145], [2.795777, 0.152339, 38.32261], [2.830503, 0.054313, 46.544619], [0.028947, 2.973831, 30.142096], [0.028723, 2.976839, 38.32261], [-0.005215, 2.883744, 46.545322]]}}, "run_times": ["r²SCAN relaxation of a strained layer in the DFT code, 4 runs (20 atoms): 22 to 90 s each on 16 vCPUs (AMD EPYC, Intel Xeon).", "r²SCAN bands and permittivity of a strained layer in the DFT code, 2 runs (20 atoms): 52 to 106 s each on 16 vCPUs (AMD EPYC, Intel Xeon).", "r²SCAN, HSE06, dielectric-dependent hybrid and spin–orbit levels of a strained layer in the DFT code, 2 runs (20 atoms): 101 to 122 s each on 16 vCPUs (AMD EPYC).", "r²SCAN relaxation of the superlattice (120 atoms): 263 s on 16 vCPUs (AMD EPYC)."]}